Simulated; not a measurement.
{"what": "The passage of one Li atom through monolayer 1T-PtS₂ with one S vacancy in the upper face.", "series": ["Metals through monolayer 1T-PtS₂ with one S vacancy in the upper face (the metal changes)", "Li through openings in monolayer 1T-PtS₂ (the opening changes)", "Li through sheets with one chalcogen vacancy in the upper face (the sheet changes)"], "method": "Plane-wave PAW DFT in our DFT code, with a smooth cutoff about 570 eV, Gaussian smearing of 0.01 eV, a dipole correction and a search for lower electronic states at each minimum and top. Structures, and every value that names no other method, are from r²SCAN+rVV10 on Γ alone, at its own lattice constant. The values of HSE06+rVV10, rev-vdW-DF2, RPBE are single points at those structures, and not their own minima or saddles. HSE06's rVV10 has our DFT code's own fitted damping. RPBE has no dispersion. Each value under energies includes the change that r²SCAN+rVV10 gave on a Γ-centred 3×3 k-mesh. The periodic cell is neutral, with one guest, and the sheet free-standing, with no substrate, metal film or field. Energies are static, with no zero-point or thermal terms, and with collinear spin and no spin–orbit coupling.", "search": "The learned potential PET-MAD-S 1.6 proposed the structures: it dropped the atom on up to ten spots of each face (or of one, where they're alike) and put it at 16 random places in the sheet, all within 2.6 Å of the defect's middle, and relaxed 14 ways through, of which 1 had its minima relaxed in DFT. The minima and tops given here were then relaxed in r²SCAN+rVV10, with every atom free and the cell fixed, the tops by a climbing elastic band. The atom was also dropped into the widest channel in r²SCAN+rVV10 itself. The path is the lowest over all those hops, which may be joined through copies by symmetry. Hops that looked far lower than the highest weren't climbed. No path was tried on which the atom stays behind in place of one of the sheet's, so a lower route may exist.", "lab_check": "The barriers are unchecked, as we found no measured one for a metal's passage through a known opening. Against related measurements, mostly on supported sheets or bulk crystals, r²SCAN+rVV10 missed two of our marks. Taking a top under the free atom's energy plus 0.3 eV as passable, it gave 4 of 5 reported outcomes (3 of them inferred with DFT's help), but not the only one that was blocked, Au at bilayer silica. For K on graphene it gave a binding 46% (0.46 eV) stronger, and a height just over 7% lower, than those on graphite, against marks of 25% and 7%. It met our marks on 6 bond lengths in graphene's holes (1.2% off on average; 4 are EXAFS fits of N-doped carbon powders) and on adatoms' sites and magnetism (5 of 6 right, but not Co's site).", "known_errors": "The search can miss a lower path or minimum. A second one, with other random starts and twice the effort, moved 5 of 58 random cases' barriers by over 0.1 eV: one down by 0.4 eV (53%), and four up by 8 to 14%. Another learned potential led DFT to a barrier over 0.1 eV lower in 2 of 27 (by 4 to 5%), and to such a deeper minimum in 1 of 28 (by 7% of its binding). Cells about twice as large moved 10 barriers by 0.05 eV on average (1.5% of their mean, but 45% of the smallest), and their binding energies by up to 7%, though the cases that depend most on the k-mesh weren't among them. In 4 cases VASP, on the same structures, differed by up to 0.02 eV in the barrier (at most 8%) and up to 0.13 eV in the binding energy (29% of that one).", "definitions": "A minimum counts if the guest has pulled none of the sheet's atoms from its place and lies within 3.4 Å of the defect's axis, or else only where no other was found. A landing is the lowest such one that an atom dropped from that side relaxed into, which can lie within the sheet, or at which the proposed paths stopped at over 1.8 Å from the middle on that side, if the way from there has the same top. A barrier is the path's top over that landing, so it leaves out the energy to get away again afterwards. The binding energy is the free atom's and the empty sheet's, less that of the deepest minimum that counts, which needn't lie on the path. A height is over the sheet's middle plane, as that lies about the atom. The solid metal is bcc Li.", "empty_sheet": {"cell": "Pt16S31", "unstrained_lattice_constant_A": 3.524, "faces_are_alike": false, "widest_straight_channel_radius_to_the_nuclei_A": 1.98, "cell_moment_muB": {"r²SCAN+rVV10": 0.0, "HSE06+rVV10": 0.0, "rev-vdW-DF2": 0.0, "RPBE": 0.0}, "highest_filled_and_lowest_empty_level_from_the_upper_vacuum_eV": {"r²SCAN+rVV10": [-6.29, -5.02], "HSE06+rVV10": [-6.51, -4.86]}, "about": "This is the lowest form that was found from starts near the plain cut. One whose atoms have hopped to other sites could be lower.", "largest_move_as_the_opening_relaxed_A": 0.09}, "free_atom_moment_muB": {"r²SCAN+rVV10": 1.0, "HSE06+rVV10": 1.0, "rev-vdW-DF2": 1.0, "RPBE": 1.0}, "energies": {"barrier_from_above_eV": {"r²SCAN+rVV10": 1.87, "HSE06+rVV10": 1.81, "rev-vdW-DF2": 1.89, "RPBE": 1.94}, "barrier_from_below_eV": {"r²SCAN+rVV10": 1.94, "HSE06+rVV10": 1.87, "rev-vdW-DF2": 1.96, "RPBE": 2.01}, "binding_energy_eV": {"r²SCAN+rVV10": 3.01, "HSE06+rVV10": 3.05, "rev-vdW-DF2": 2.77, "RPBE": 2.51}, "top_over_the_free_atom_eV": {"r²SCAN+rVV10": -1.06, "HSE06+rVV10": -1.18, "rev-vdW-DF2": -0.82, "RPBE": -0.49}, "deepest_minimum_over_the_solid_metal_eV": {"r²SCAN+rVV10": -1.38}, "top_over_the_solid_metal_eV": {"r²SCAN+rVV10": 0.56}, "deepest_minimum_over_an_adatom_on_the_perfect_sheet_eV": {"r²SCAN+rVV10": -0.77, "HSE06+rVV10": -0.95, "rev-vdW-DF2": -0.66, "RPBE": -0.67}, "top_over_an_adatom_on_the_perfect_sheet_eV": {"r²SCAN+rVV10": 1.17, "HSE06+rVV10": 0.92, "rev-vdW-DF2": 1.3, "RPBE": 1.35}}, "agreement": {"barrier_from_above": "The 4 functionals span 0.13 eV (7% of r²SCAN+rVV10's value), and agree on the sign.", "binding_energy": "The 4 functionals span 0.54 eV (18% of r²SCAN+rVV10's value), and agree on the sign.", "top_over_the_free_atom": "The 4 functionals span 0.69 eV (65% of r²SCAN+rVV10's value), and agree on the sign."}, "rates": {"about": "log₁₀ of the passages a second of an atom at the upper landing, by Arrhenius's law with an assumed, and not calculated, attempt frequency of 10¹³ per second. It leaves out getting away on the far side, and the atom's leaving by easier ways.", "at_100_C": {"r²SCAN+rVV10": -12.3, "HSE06+rVV10": -11.4, "rev-vdW-DF2": -12.5, "RPBE": -13.2, "spread_in_decades": 1.8}, "at_400_C": {"r²SCAN+rVV10": -1.0, "HSE06+rVV10": -0.6, "rev-vdW-DF2": -1.2, "RPBE": -1.5, "spread_in_decades": 1.0}}, "landing_from_above": {"height_A": 2.03, "nearest_neighbours_A": {"S": [2.57, 2.58], "Pt": [2.69, 2.69]}, "guest_hirshfeld_moment_muB": 0.01, "guest_bader_charge_e": 0.91, "largest_move_of_a_sheet_atom_A": 0.16, "cell_moment_muB": {"r²SCAN+rVV10": 1.0, "HSE06+rVV10": 1.0, "rev-vdW-DF2": 1.0, "RPBE": 1.0}, "highest_filled_and_lowest_empty_level_from_the_upper_vacuum_eV": {"r²SCAN+rVV10": [-5.18, -4.69], "HSE06+rVV10": [-5.59, -4.52]}}, "landing_from_below": {"height_A": -2.56, "nearest_neighbours_A": {"S": [2.44, 2.47, 2.47], "Pt": [2.62]}, "guest_hirshfeld_moment_muB": 0.0, "guest_bader_charge_e": 0.91, "largest_move_of_a_sheet_atom_A": 0.31, "cell_moment_muB": {"r²SCAN+rVV10": 1.0, "HSE06+rVV10": 1.0, "rev-vdW-DF2": 1.0, "RPBE": 1.0}, "highest_filled_and_lowest_empty_level_from_the_upper_vacuum_eV": {"r²SCAN+rVV10": [-5.65, -5.17], "HSE06+rVV10": [-5.96, -5.09]}}, "top_of_the_path": {"height_A": -0.2, "nearest_neighbours_A": {"Pt": [2.2, 2.2, 2.23], "S": [2.29, 2.31, 2.31]}, "guest_hirshfeld_moment_muB": 0.02, "guest_bader_charge_e": 0.83, "largest_move_of_a_sheet_atom_A": 0.25, "cell_moment_muB": {"r²SCAN+rVV10": 1.0, "HSE06+rVV10": 1.0, "rev-vdW-DF2": 1.0, "RPBE": 1.0}, "highest_filled_and_lowest_empty_level_from_the_upper_vacuum_eV": {"r²SCAN+rVV10": [-5.83, -5.33], "HSE06+rVV10": [-6.28, -5.21]}, "energy_of_bending_the_sheet_alone_eV": 1.04}, "path": {"about": "From above to below, in r²SCAN+rVV10, without the finer mesh. Energies count from the landing from above, and the images' include the smearing's entropy.", "steps": [{"minimum_eV": 0.0, "height_A": 2.03, "nearest_neighbours_A": {"S": [2.57, 2.58], "Pt": [2.69, 2.69]}}, {"hop": "climbed", "top_eV": 1.84, "images_height_A": [2.03, 1.95, 1.31, 0.6, -0.2, -0.84, -1.5, -1.98, -2.6], "images_eV": [0.0, 0.05, 0.55, 1.44, 1.84, 1.56, 0.84, 0.38, 0.12], "images_cell_moment_muB": [1.0, 1.0, 1.0, 1.0, 1.0, 1.0, 1.0, 1.0, 1.0]}, {"minimum_eV": 0.12, "height_A": -2.6, "nearest_neighbours_A": {"S": [2.4, 2.45, 2.45]}}, {"hop": "not climbed, as it looked far lower than the highest"}, {"minimum_eV": -0.1, "height_A": -2.56, "nearest_neighbours_A": {"S": [2.44, 2.47, 2.47], "Pt": [2.62]}}], "crosses_this_far_from_the_axis_A": 0.0}, "structures": {"about": "Cartesian positions in Å, from r²SCAN+rVV10, of the guest and of 24 of the sheet's atoms about its way.", "cell": [[14.094, 0.0, 0.0], [-7.047, 12.206, 0.0], [0.0, 0.0, 16.0]], "empty": ["Pt -1.71 0.99 -0.07", "S -1.75 -1.01 -1.29", "Pt -3.51 4.05 0.02", "S -1.72 3.00 1.23", "S -3.53 2.04 -1.23", "Pt 1.75 -5.07 0.02", "Pt 0.00 -1.98 -0.07", "S 1.73 -2.99 1.23", "S 0.00 -4.08 -1.23", "Pt 1.71 0.99 -0.07", "S 3.46 -0.01 1.23", "S 1.75 -1.01 -1.29", "Pt 0.00 4.06 -0.02", "S 1.72 3.00 1.23", "S 0.00 2.02 -1.29", "Pt 3.51 -2.03 -0.02", "Pt 5.26 1.01 0.03", "Pt 3.51 4.05 0.02", "S 3.53 2.04 -1.23", "Pt -5.26 1.01 0.02", "S -3.46 -0.01 1.23", "Pt -1.75 -5.07 0.02", "Pt -3.51 -2.03 -0.02", "S -1.73 -2.99 1.23"], "landing_from_above": ["Li 1.07 -0.62 1.99", "Pt -1.72 0.99 -0.04", "S -1.76 -1.01 -1.27", "Pt -3.51 4.05 0.03", "S -1.71 3.01 1.25", "S -3.52 2.03 -1.21", "Pt 1.75 -5.09 0.03", "Pt -0.03 -1.97 -0.06", "S 1.72 -2.99 1.23", "S 0.00 -4.22 -1.31", "Pt 1.69 1.02 -0.06", "S 3.45 0.01 1.23", "S 1.72 -0.99 -1.28", "Pt 0.00 4.07 -0.02", "S 1.74 3.02 1.22", "S -0.01 2.03 -1.27", "Pt 3.50 -2.02 -0.03", "Pt 5.28 1.02 0.03", "Pt 3.53 4.06 0.01", "S 3.65 2.10 -1.30", "Pt -5.26 1.01 0.03", "S -3.46 -0.02 1.25", "Pt -1.76 -5.09 0.01", "Pt -3.52 -2.03 -0.02", "S -1.74 -3.02 1.22"], "landing_from_below": ["Li 0.00 -2.17 -2.55", "Pt -1.72 1.04 -0.05", "S -1.72 -1.00 -1.21", "Pt -3.52 4.06 0.02", "S -1.73 3.02 1.24", "S -3.56 2.06 -1.24", "Pt 1.76 -5.09 -0.02", "Pt 0.00 -1.96 0.06", "S 1.73 -3.04 1.23", "S 0.00 -4.33 -1.42", "Pt 1.72 1.04 -0.05", "S 3.46 0.00 1.25", "S 1.72 -1.00 -1.21", "Pt 0.00 4.08 0.00", "S 1.73 3.02 1.24", "S 0.00 2.05 -1.26", "Pt 3.51 -2.03 0.00", "Pt 5.26 1.02 0.03", "Pt 3.52 4.06 0.02", "S 3.56 2.06 -1.24", "Pt -5.26 1.02 0.03", "S -3.46 0.00 1.25", "Pt -1.76 -5.09 -0.02", "Pt -3.51 -2.03 0.00", "S -1.73 -3.04 1.23"], "top_of_the_path": ["Li 0.01 -0.01 -0.19", "Pt -1.91 1.10 0.01", "S -1.80 -1.02 -1.20", "Pt -3.54 4.08 -0.01", "S -1.79 3.07 1.28", "S -3.66 2.11 -1.33", "Pt 1.76 -5.10 -0.02", "Pt -0.02 -2.20 -0.01", "S 1.74 -3.09 1.25", "S 0.01 -4.28 -1.39", "Pt 1.90 1.12 -0.01", "S 3.54 0.04 1.25", "S 1.78 -1.03 -1.21", "Pt 0.00 4.09 0.05", "S 1.81 3.07 1.25", "S -0.01 2.07 -1.20", "Pt 3.53 -2.04 0.05", "Pt 5.30 1.03 -0.02", "Pt 3.55 4.08 -0.04", "S 3.71 2.13 -1.39", "Pt -5.30 1.02 -0.01", "S -3.55 0.02 1.28", "Pt -1.76 -5.12 -0.04", "Pt -3.54 -2.05 0.05", "S -1.75 -3.10 1.25"]}, "run_times": ["relaxation with r²SCAN+rVV10 in our DFT code (3 atoms): 8 s on 8 vCPUs (AMD EPYC).", "starting structures, relaxed by the learned potential PET-MAD-S 1.6 (47 atoms): 30 s on 4 vCPUs (AMD EPYC).", "r²SCAN+rVV10 relaxations in our DFT code, with searches for lower electronic states, 22 runs (47 to 48 atoms): 68 to 250 s each on 16 vCPUs (AMD EPYC).", "a search for resting places and paths, by the learned potential PET-MAD-S 1.6 (48 atoms): 417 s on 8 vCPUs (Intel Xeon).", "r²SCAN+rVV10 climbing elastic band in our DFT code, with a search for lower electronic states at its top (48 atoms): 518 s on 16 vCPUs (AMD EPYC).", "single points in our DFT code, with searches for lower electronic states, by r²SCAN+rVV10, rev-vdW-DF2, RPBE, 5 runs (1 to 48 atoms): 57 to 764 s each on 16 vCPUs (AMD EPYC).", "HSE06+rVV10 single point in our DFT code, started from r²SCAN+rVV10's, with searches for lower electronic states, 4 runs (47 to 48 atoms): 29 to 44 s each on one H200.", "single points in our DFT code, with searches for lower electronic states, by r²SCAN+rVV10 (47 atoms): 91 s on 16 vCPUs (AMD EPYC).", "HSE06+rVV10 single point in our DFT code, started from r²SCAN+rVV10's, with searches for lower electronic states (1 atoms): 13 s on one H100.", "r²SCAN+rVV10 relaxation of the solid metal in our DFT code (1 atoms): 12 s on 8 vCPUs (AMD EPYC)."]}